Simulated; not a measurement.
{"formula": "Ni7GeSb2", "space_group": "I4/mmm", "property": "optical response and colour of a metal", "method": {"name": "r²SCAN", "program": "dft", "known_error": "In our tests on 21 metals, its reflectance near 633 nm missed the measured one by 4 percentage points in the median, but by 19 to 28 in copper, TiN and AuAl₂, and in an earlier test by 38 in VN."}, "notes": ["The spectrum is that of independent particles, without local fields or spin–orbit coupling. The free electrons' damping isn't calculated, but taken as 0.1 eV. The transitions between bands are smeared by 0.1 eV, and their lifetimes, which would smooth peaks and dips, are left out.", "A reflectance is a flat surface's at normal incidence, and the colour is that of its mirror reflection in daylight. They and ε are means over polarisations. The film is free-standing and has that mean ε, and the sunlight is AM1.5G. The sphere is far smaller than the wavelength, and a value for a range is a mean over photon energy.", "The lowest plasmon is taken as the first energy at which ε₁ rises through zero with an ε₂ under 2, or under 5 if that zero is sharp. The strongest peak of energy loss can lie far higher. Over 8 eV ε₁ often grazes zero, so the plasmon can be many eV wide, and another zero could have counted. Its energy hasn't been tested against measurement."], "structure": {"cell": {"a": 3.602, "c": 21.107}, "sites": [["Ni", "2a", 0, 0, 0], ["Ni", "4d", 0, 0.5, 0.25], ["Ni", "8g", 0, 0.5, 0.0798], ["Ge", "2b", 0, 0, 0.5], ["Sb", "4e", 0, 0, 0.165]], "relaxed_in": "r²SCAN", "starting_structure": "a calculated one from the Alexandria database"}, "values": {"unscreened_plasma_energy_of_free_electrons_eV": 3.47, "least_unscreened_plasma_energy_over_polarisations_eV": 3.32, "polarisation_of_plasmon_and_onset": "along c", "lowest_plasmon_eV": 17.33, "interband_onset_eV": null, "reflectance_percent": {"450 nm": 47, "550 nm": 60, "633 nm": 66, "650 nm": 67}, "permittivity_at_633_nm": {"ε1": -11, "ε2": 17}, "interband_ε2": {"0.5 eV": 108, "0.75 eV": 94, "1 eV": 58, "1.25 eV": 34, "1.5 eV": 30, "2 eV": 16, "3 eV": 12, "5 eV": 7.7}, "plasmonic_quality_−ε1/ε2_at_633_nm": 0.65, "colour_CIELAB": {"L*": 82, "a*": 2, "b*": 12, "C*": 12}, "sunlight_absorbed_by_an_opaque_piece_percent": 36, "daylight_through_a_10_nm_film_percent": 30, "width_of_hyperbolic_range_eV": 0.0, "absorption_of_a_small_sphere_in_water_um2_per_um3": {"400 to 700 nm": 20, "700 to 1350 nm": 3.8}, "mean_interband_ε2_from_800_to_2500_nm": 62}, "ground_state": {"method": "r²SCAN", "program": "dft", "energy_above_hull_meV_per_atom": 78, "magnetic_order": "none"}, "notes_on_the_results": {"notes": ["The free electrons' plasma energy is 3.47 eV (3.3 across c and 3.8 along c). The plasmon is given for light polarised along c, where the crystal conducts best. That polarisation's ε₁ first rises through zero at 0.26 eV, but with an ε₂ of 151 that is too damped to count as a plasmon. The lowest zero that is sharp, or has little loss, is the plasmon at 17.33 eV.", "Up to 8 eV, the mean ε₂ of the transitions between bands has local peaks of 108 at 0.6 eV and 6.3 at 7.1 eV. For light polarised along c, the ε₂ of the transitions between bands is already over 1 at 0.3 eV, the lowest energy that is looked at, so no onset is given. A clear window, in which it stays under 1 just above the plasmon, is looked for only where the plasmon lies under 5 eV.", "At 633 nm, depending on the polarisation, it reflects 64% across c and 71% along c, a contrast of 7 points.", "The absorption of a small sphere of it in water has no strong, clear peak between 0.5 and 5 eV, but rises to 64 μm² per μm³ by 5 eV. The sphere's plasmon needs ε₁ near −3.5 and a small ε₂.", "From 3.38 eV to 4.53 eV, ε₁ is negative for one polarisation and positive for another, and that is the widest of several such stretches. But to count as hyperbolic it has to be larger in size than ε₂ in both, and no such range is 0.05 eV wide. Within that stretch it comes nearest at 4.16 eV, where ε is 3.0 + 9.2i across c and −2.5 + 7.5i along c."]}, "run_times": {"this_property": ["r²SCAN single point with independent-particle optics (10 atoms, 576 k-points, 165 bands, k·p interpolation between the k-points): 2.7 min on 4 vCPUs (Intel Xeon)."]}}